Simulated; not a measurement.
{"formula": "MgZnSi2O6", "space_group": "Pbca", "property": "refractive index and optical absorption", "method": {"name": "r²SCAN by independent particles, moved to HSE06's gap, without excitons, local fields, phonons or spin–orbit coupling", "program": "dft", "known_error": "In our tests on 54 crystals with direct gaps over 1.2 eV, it missed the refractive index measured below the gap by 3% on average, while Abbe numbers were about a quarter too high, and absorption near the edge was often only half the measured."}, "notes": ["The remaining notes are on the crystal's structure and ground state.", "The gap in r²SCAN is typically 20 to 30% too narrow, by our tests."], "values": {"refractive_index_at_long_wavelengths": 1.66, "electronic_permittivity": 2.74, "refractive_index_at_589_nm": 1.67, "refractive_index_at_589_nm_by_polarisation": {"along a": 1.68, "along b": 1.67, "along c": 1.66}, "birefringence_at_long_wavelengths": 0.012, "birefringence_at_589_nm": 0.013, "abbe_number": 72, "onset_of_direct_absorption_at_1_per_μm_eV": 6.52, "onset_above_band_gap_eV": 0.59, "onset_of_direct_absorption_at_10_per_μm_eV": 7.49, "direct_absorption_at_589_nm_per_μm": 0, "efficiency_of_an_ideal_solar_cell_0.5_μm_thick_by_direct_absorption_percent": 0.0}, "structure": {"cell": {"a": 5.269, "b": 18.148, "c": 9.032}, "sites": [["Mg", "8c", 0.1024, 0.1247, 0.1504], ["Zn", "8c", 0.1054, 0.1251, 0.4933], ["Si", "8c", 0.0797, 0.7251, 0.6624], ["Si", "8c", 0.2221, 0.027, 0.8347], ["O", "8c", 0.0755, 0.6856, 0.1673], ["O", "8c", 0.0907, 0.6879, 0.5007], ["O", "8c", 0.0679, 0.5523, 0.7097], ["O", "8c", 0.1598, 0.1948, 0.7412], ["O", "8c", 0.2021, 0.5677, 0.9868], ["O", "8c", 0.2206, 0.5628, 0.3356]], "relaxed_in": "r²SCAN", "starting_structure": "a calculated one from the Open Quantum Materials Database"}, "ground_state": {"method": "r²SCAN", "program": "dft", "energy_above_hull_meV_per_atom": 6, "magnetic_order": "none"}, "notes_on_the_results": {"notes": ["Every transition is moved up by 1.27 eV, which makes the least direct gap 5.94 eV, as in HSE06. That is also its band gap.", "The transition across r²SCAN's least direct gap, at Γ, is forbidden or nearly so: its Kane energy 2|p|²/m is under 0.01 eV. The first transition at that point whose mean Kane energy is 1 eV or more lies 0.51 eV higher.", "Direct absorption that is under 1 per μm, but can still matter in a thick piece, begins at the least direct gap of 5.94 eV.", "Some polarisation reaches 1 per μm at 6.45 eV, and at 6.73 eV all of them do, a spread of 0.28 eV. By axis, it is first reached at 6.45 eV along a, 6.58 eV along b and 6.73 eV along c.", "Up to 13 eV, the mean ε₂, smoothed by 0.1 eV, has a peak of 3.3 at 12.1 eV.", "The onsets share the error of HSE06's gap. In our tests on crystals other than halides to which it gave 4 to 6 eV, HSE06 missed 14 measured band gaps by 0.4 eV on average, nearly always too narrow, and 28 edges of absorption by as much, either way."]}, "run_times": {"this_property": ["HSE06 single point with band energies (80 atoms, 6 k-points, bands at 6 k-points): 82 s on 32 vCPUs (Intel Xeon).", "r²SCAN single point with independent-particle optics (80 atoms, 24 k-points, 12-point k-mesh for the optics, 466 bands, k·p interpolation between the k-points): 2.8 min on 16 vCPUs (Intel Xeon).", "r²SCAN single point with independent-particle optics (80 atoms, 24 k-points, 1 k-point for the optics, 134 empty bands): 46 s on 16 vCPUs (Intel Xeon).", "Together these used 1.7 vCPU-hours."]}}